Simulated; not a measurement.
{"formula": "CaCu4In", "space_group": "F-43m", "property": "Bader charges", "method": {"name": "r²SCAN, with Bader's analysis of the density", "program": "our DFT code", "known_error": "In our tests on over 100 crystals, our DFT code's and VASP's mean charges of an element differed by 0.01 e in the median, and by about 0.3 e at most, in perchlorates, where our DFT code's match a calculation with all the electrons."}, "notes": ["A Bader charge is not an oxidation state: in a salt it's usually smaller, and in an alloy it also counts how the atoms share the space.", "Our own script averages the atoms' charges, and gives any maximum of the density on a bond between two like atoms of a non-metal or metalloid to those atoms.", "Electrons between the atoms, as in an electride, count as an atom's unless the density has a maximum there."], "values": {"mean_charges_e": {"Ca": 1.31, "Cu": -0.32, "In": -0.01}, "mean_basin_volumes_Å3": {"Ca": 12.2, "Cu": 14.9, "In": 21.1}}, "structure": {"cell": {"a": 7.185}, "sites": [["Ca", "4a", 0, 0, 0], ["Cu", "16e", 0.6242, 0.6242, 0.6242], ["In", "4c", 0.25, 0.25, 0.25]], "relaxed_in": "r²SCAN", "starting_structure": "a calculated one from the Materials Project"}, "ground_state": {"method": "r²SCAN", "program": "our DFT code", "energy_above_hull_meV_per_atom": 22, "magnetic_order": "none"}, "run_times": {"this_property": ["Our DFT code, r²SCAN single point with Bader charges (6 atoms, 1,024 k-points): 7 s on 4 vCPUs (AMD EPYC)."]}}